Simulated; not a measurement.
{"material": "amorphous Ga₈₇Sn₁₃ oxide", "family": "amorphous oxide semiconductors", "design": {"base": "Ga", "second": "Sn", "second_percent": 13, "third": null, "third_percent": 0, "fourth": null, "fourth_percent": 0}, "nominal_atomic_percent": {"Ga": 33.92, "O": 61.01, "Sn": 5.07}, "method": "One cell of this glass, which learned potentials quenched from the melt and DFT then relaxed. One cell's values scatter about the glass's. Springs kept the hot anions from pairing. So fast a quench leaves more disorder than a real glass has, and the composition may really crystallise or unmix. VASP then calculated the cells in r²SCAN+rVV10 at one k-point, without spin. A cell counts as relaxed if no force is over 0.15 eV/Å. A learned potential proposes how the ions follow a strain or a field, and directions in which it slides are pinned. That can leave one cell's modulus a fifth too high. The moduli are Voigt's averages, an upper bound. Neighbours are counted within 1.32 times the cation's usual distance to its three nearest anions, and their means are over the cations. The mean bond length averages each kind of bond's median. The formation energy is from the elements' crystals and molecules, whose runs had their own cutoff and k-meshes, with no correction. The electrons' responses are plain r²SCAN's. The spectrum is of independent electrons on a finer mesh, with the empty bands raised by HSE06's shift. Tauc's line is fitted where α is 30,000 to 200,000 per cm, and no gap is given where it ends well below the cells' lowest transitions. The index is at 633 nm, from ε∞ in a finite field, with that spectrum's dispersion.", "check_against_measurements": {"summary": "Against measurements on dense films and bulk glasses of oxides and oxynitrides, this method's mean error, and its root-mean-square error in a change, were: density 1% low and 5% (45 cases); Young's modulus 18% low and 21% (29 cases); index 1% high and 3% (34 cases); dielectric constant κ 3% low and 37% (76 cases); Tauc gap 13% low and 23% (31 cases, and 1 with no value). Over amorphous materials of all sorts, they were 1% high and 2% for 50 bond lengths, and 1% high and 13% for 53 coordination numbers. No formation energy or thermal conductivity was compared.", "properties": {"density": {"bar": "met", "least_change_taken_as_resolved": "12%"}, "Young's modulus": {"bar": "missed, with an error in a change of 21% (23% among films), against a bar of 11% and 64% for predicting no change", "least_change_taken_as_resolved": "26%"}, "refractive index": {"bar": "missed, with an error in a change of 4.1% among films, against a bar of 3.5% and 19% for predicting no change", "least_change_taken_as_resolved": "7%"}, "dielectric constant κ": {"bar": "missed, with an error in a change of 37% (45% among films), against a bar of 15% and 90% for predicting no change", "least_change_taken_as_resolved": "57%"}, "mean bond length": {"bar": "missed, with an error in a change of 2.7% among films, against a bar of 2% and 22% for predicting no change", "least_change_taken_as_resolved": "4%"}, "mean coordination number": {"bar": "missed, with an error in a change of 13% (15% among films), against a bar of 10% and 69% for predicting no change", "least_change_taken_as_resolved": "17%"}}}, "atoms_in_the_cell": {"Ga": 34, "O": 61, "Sn": 5}, "density_g_per_cm3": 5.498, "youngs_modulus_gpa": 117.715, "mean_coordination": 4.769, "mean_bond_length_angstrom": 1.916, "formation_energy_ev_per_atom": -1.966, "static_dielectric_constant": 12.035, "refractive_index": 1.925, "bulk_modulus_gpa": 114.313, "shear_modulus_gpa": 44.308, "electronic_dielectric_constant": 3.587, "hse06_gap_between_levels_at_gamma_ev": 3.118, "failures": [], "structure_from_the_learned_potential": {"cubic_cell_side_angstrom": 10.613, "positions_angstrom": {"Ga": [[2.375, 4.462, 5.778], [6.049, 7.479, 5.024], [9.272, 1.194, 9.938], [6.008, 1.553, 5.085], [0.27, 7.202, 7.773], [10.037, 2.834, 2.691], [4.836, 4.101, 0.08], [7.738, 6.363, 7.379], [4.445, 3.17, 7.53], [8.508, 8.63, 9.726], [2.481, 5.256, 8.523], [9.454, 10.516, 1.913], [1.753, 8.86, 1.335], [0.38, 6.572, 0.123], [5.249, 4.686, 5.124], [1.09, 2.514, 8.164], [1.466, 0.787, 0.064], [5.35, 0.576, 1.944], [3.843, 6.953, 2.99], [8.543, 3.531, 8.206], [8.925, 8.953, 4.471], [3.884, 7.081, 10.471], [10.266, 10.37, 7.626], [7.921, 5.529, 0.018], [0.347, 3.666, 0.116], [6.221, 1.53, 9.635], [6.599, 3.124, 2.183], [4.082, 9.887, 9.382], [2.742, 3.929, 2.67], [10.089, 4.721, 5.678], [3.056, 0.593, 6.499], [3.507, 8.18, 7.226], [1.076, 9.241, 5.39], [7.854, 5.229, 3.425]], "O": [[9.422, 1.169, 3.302], [0.143, 1.422, 6.948], [3.031, 9.944, 7.816], [0.021, 8.178, 4.332], [1.132, 5.657, 5.178], [8.324, 9.286, 2.775], [10.109, 7.619, 9.431], [3.957, 5.387, 9.739], [0.545, 8.88, 7.129], [7.706, 5.074, 8.779], [7.127, 6.9, 3.332], [3.727, 0.564, 2.692], [5.803, 9.719, 0.948], [7.38, 7.896, 8.338], [4.174, 3.508, 1.651], [2.119, 6.903, 7.787], [4.864, 7.027, 1.431], [10.101, 3.097, 9.06], [6.152, 1.822, 0.811], [0.206, 7.496, 1.737], [6.537, 4.528, 0.735], [1.008, 3.614, 2.009], [8.774, 3.46, 6.389], [5.589, 3.069, 6.1], [6.331, 1.548, 3.29], [9.493, 5.648, 4.092], [9.666, 5.18, 0.488], [2.673, 8.451, 2.882], [7.454, 0.791, 5.976], [2.909, 2.146, 7.379], [2.822, 8.434, 5.466], [3.364, 3.738, 4.443], [6.659, 5.868, 5.974], [3.776, 4.83, 7.04], [9.825, 10.246, 5.491], [4.4, 8.109, 9.064], [2.397, 5.803, 2.651], [7.648, 8.433, 5.637], [5.67, 0.061, 8.678], [1.265, 4.18, 7.281], [2.943, 10.291, 0.128], [7.715, 7.387, 0.392], [8.565, 10.067, 8.264], [0.696, 10.361, 1.485], [2.128, 7.58, 0.087], [10.503, 3.132, 4.58], [5.342, 8.709, 3.643], [1.795, 2.472, 9.984], [9.996, 2.027, 0.834], [4.645, 0.384, 5.539], [6.308, 4.247, 3.692], [0.235, 0.359, 9.314], [5.087, 2.942, 9.206], [8.655, 10.233, 0.23], [8.403, 3.714, 2.454], [5.28, 8.461, 6.54], [1.256, 5.143, 9.912], [4.537, 6.335, 4.574], [9.603, 6.121, 6.964], [2.002, 0.203, 5.018], [7.853, 2.008, 9.037]], "Sn": [[3.664, 9.817, 4.092], [6.615, 8.226, 1.931], [9.397, 1.615, 5.38], [6.877, 9.585, 7.189], [0.615, 6.5, 3.409]]}}, "structure_relaxed_by_dft": {"cubic_cell_side_angstrom": 10.597, "positions_angstrom": {"Ga": [[2.368, 4.442, 5.76], [6.042, 7.479, 5.011], [9.253, 1.191, 9.905], [6.003, 1.547, 5.08], [0.282, 7.18, 7.764], [10.021, 2.843, 2.701], [4.831, 4.075, 0.078], [7.723, 6.368, 7.361], [4.446, 3.153, 7.516], [8.487, 8.624, 9.71], [2.485, 5.24, 8.499], [9.43, 10.539, 1.901], [1.756, 8.854, 1.329], [0.379, 6.565, 0.12], [5.23, 4.685, 5.135], [1.094, 2.507, 8.162], [1.48, 0.786, 0.079], [5.321, 0.583, 1.935], [3.829, 6.937, 2.986], [8.525, 3.533, 8.187], [8.906, 8.941, 4.45], [3.883, 7.058, 10.455], [10.263, 10.345, 7.618], [7.91, 5.525, 0.021], [0.344, 3.662, 0.121], [6.217, 1.508, 9.615], [6.58, 3.123, 2.181], [4.097, 9.855, 9.39], [2.747, 3.894, 2.668], [10.088, 4.719, 5.674], [3.036, 0.587, 6.498], [3.508, 8.169, 7.22], [1.071, 9.232, 5.375], [7.825, 5.23, 3.441]], "O": [[9.393, 1.182, 3.326], [0.157, 1.418, 6.938], [3.023, 9.934, 7.83], [0.022, 8.174, 4.299], [1.15, 5.677, 5.175], [8.284, 9.306, 2.76], [10.087, 7.611, 9.415], [3.955, 5.363, 9.716], [0.559, 8.856, 7.118], [7.692, 5.078, 8.768], [7.124, 6.919, 3.337], [3.696, 0.601, 2.697], [5.751, 9.704, 0.913], [7.353, 7.894, 8.329], [4.185, 3.467, 1.653], [2.134, 6.89, 7.769], [4.866, 7.012, 1.434], [10.082, 3.086, 9.055], [6.168, 1.806, 0.806], [0.204, 7.496, 1.732], [6.529, 4.517, 0.733], [1.009, 3.596, 2.004], [8.758, 3.445, 6.364], [5.606, 3.061, 6.101], [6.319, 1.535, 3.285], [9.487, 5.635, 4.084], [9.654, 5.167, 0.504], [2.671, 8.444, 2.882], [7.445, 0.779, 5.982], [2.894, 2.153, 7.371], [2.823, 8.438, 5.457], [3.369, 3.702, 4.439], [6.659, 5.85, 5.948], [3.786, 4.818, 7.009], [9.812, 10.229, 5.487], [4.41, 8.077, 9.042], [2.391, 5.774, 2.638], [7.656, 8.407, 5.647], [5.67, 0.046, 8.644], [1.247, 4.179, 7.264], [2.95, 10.262, 0.155], [7.699, 7.384, 0.4], [8.557, 10.058, 8.251], [0.69, 10.352, 1.498], [2.126, 7.568, 0.074], [10.534, 3.13, 4.589], [5.346, 8.731, 3.631], [1.803, 2.477, 9.985], [9.948, 2.005, 0.851], [4.635, 0.385, 5.541], [6.265, 4.254, 3.678], [0.253, 0.36, 9.306], [5.067, 2.91, 9.197], [8.624, 10.22, 0.223], [8.385, 3.712, 2.475], [5.277, 8.456, 6.521], [1.251, 5.135, 9.884], [4.518, 6.34, 4.577], [9.585, 6.113, 6.95], [1.989, 0.221, 4.999], [7.835, 2.002, 8.994]], "Sn": [[3.657, 9.82, 4.084], [6.597, 8.233, 1.921], [9.4, 1.614, 5.382], [6.87, 9.588, 7.168], [0.613, 6.489, 3.399]]}}, "run_times": ["melt and quench on the learned potential PET-MAD-S 1.6 (with VASP's single points, to correct its pressure), 5 runs (100 atoms): 2,048 to 2,510 s each on 16 vCPUs (AMD EPYC, Intel Xeon).", "r²SCAN+rVV10 relaxation in VASP, 6 runs (100 atoms): 845 to 2,020 s each on 16 vCPUs (AMD EPYC, Intel Xeon).", "r²SCAN response to a field in VASP, 4 runs (100 atoms): 1,281 to 2,639 s each on 16 vCPUs (AMD EPYC, Intel Xeon).", "r²SCAN+rVV10 force constants in VASP, 4 runs (100 atoms): 1,222 to 1,930 s each on 16 vCPUs (AMD EPYC, Intel Xeon).", "r²SCAN+rVV10 elastic constants in VASP, 6 runs (100 atoms): 2,298 to 2,984 s each on 16 vCPUs (AMD EPYC).", "HSE06 levels in VASP, 4 runs (100 atoms): 233 to 271 s each on 16 vCPUs (AMD EPYC, Intel Xeon).", "r²SCAN optical spectrum in VASP, 4 runs (100 atoms): 1,878 to 2,565 s each on 16 vCPUs (AMD EPYC).", "melt and quench on the learned potential PET-MAD-S 1.6 (100 atoms): 1,802 s on 16 vCPUs (Intel Xeon)."]}